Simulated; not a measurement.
{"formula": "LiPF6", "space_group": "R-3", "property": "large polarons", "method": {"name": "r²SCAN, by Fröhlich's model and Feynman's solution of it, from the band masses, the Born charges and the vibrations at Γ", "program": "dft", "known_error": "In our tests on six simple semiconductors and halides, the electrons' coupling lay within 20% of the value that follows from measurements in five (listed by Devreese, arXiv:cond-mat/0004497) and was half of it in CuCl (whose measured phonon we took from memory), and holes, edges of d or f bands and compounds of Pb, Bi or Po weren't tested."}, "notes": ["Masses are in electron masses, at the polar phonons' energy from each band edge, and α is the Fröhlich coupling. The model leaves out short-range forces, which can trap a carrier whatever its α.", "Here k is in the reciprocal vectors of the cell that is given.", "The remaining notes are on the crystal's structure and ground state.", "The gap of a halide in r²SCAN is typically 25 to 35% too narrow, by our tests."], "values": {"electron_frohlich_coupling": 4.11, "electron_polaron_binding_meV": 314, "electron_polaron_mass_m_e": 2.1, "hole_frohlich_coupling": null, "hole_polaron_binding_meV": null, "hole_polaron_mass_m_e": null, "mean_longitudinal_polar_phonon_meV": 72}, "structure": {"cell": {"a": 4.843, "c": 12.631}, "sites": [["Li", "3a", 0, 0, 0], ["P", "3b", 0, 0, 0.5], ["F", "18f", 0.0418, 0.4189, 0.2405]], "relaxed_in": "r²SCAN", "starting_structure": "a calculated one from the Materials Project"}, "ground_state": {"method": "r²SCAN", "program": "dft", "energy_above_hull_meV_per_atom": 0, "magnetic_order": "none"}, "notes_on_the_results": {"notes": ["ε∞ is 1.88 and ε₀ is 5.01, and 1/ε∞ − 1/ε₀, as a mean over directions, is 0.331. The longitudinal polar modes that screen most lie between 47 and 116 meV.", "Electrons, at Γ: the conductivity mass is 0.78, and α uses ⟨√m⟩² = 0.78. Summed over the polar modes, α is 4.11, and with a mean phonon of 72 meV the length √(ħ/2mω) is 8.3 Å. The polaron is bound by 314 meV, and its mass is 2.1.", "Holes, at Γ: the conductivity mass is 29, and α uses ⟨√m⟩² = 34, over 2 bands. Summed over the polar modes, α is 27.25, and with a mean phonon of 72 meV the length √(ħ/2mω) is 1.2 Å. The polaron is bound by 5880 meV, and its mass is 900000. With the band's anisotropy, the coupling is taken to add to the polaron's mass as α = 35.66 would in a round band. The bands' mixing, which is left out, would make the polaron heavier. By direction and band, the masses run from about 12 to 300 or more, so one mass stands for them only roughly. The polaron's binding and mass are unsure, since so strongly coupled a carrier may well trap itself and hop, which a large polaron's model doesn't describe. None of these numbers for the holes counts as a value, since in r²SCAN another valley at the zone-boundary point k = (0, 0.5, 1), or a flat stretch of the band, lies within 0.05 eV of their edge, and the model leaves that out."]}, "run_times": {"this_property": ["r²SCAN DFPT Γ-point phonons, permittivity and Born charges with their ground state (8 atoms, 5×5×5 k-mesh, further k-points of its own for the field's response): 11 s on 16 vCPUs (Intel Xeon).", "r²SCAN single point with band energies, 3 runs (8 atoms, 5×5×5 k-mesh): from 6 s (bands at 22 k-points) to 7 s (bands at 77 k-points) on 4 vCPUs (Intel Xeon), summing to 19 s.", "Together these used 4.2 vCPU-minutes."]}}